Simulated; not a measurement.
{"formula": "LuHg", "space_group": "Pm-3m", "property": "optical response and colour of a metal", "method": {"name": "r²SCAN", "program": "dft", "known_error": "In our tests on 21 metals, its reflectance near 633 nm missed the measured one by 4 percentage points in the median, but by 19 to 28 in copper, TiN and AuAl₂, and in an earlier test by 38 in VN."}, "notes": ["The spectrum is that of independent particles, without local fields or spin–orbit coupling. The free electrons' damping isn't calculated, but taken as 0.1 eV. The transitions between bands are smeared by 0.1 eV, and their lifetimes, which would smooth peaks and dips, are left out.", "A reflectance is a flat surface's at normal incidence, and the colour is that of its mirror reflection in daylight. They and ε are means over polarisations. The film is free-standing and has that mean ε, and the sunlight is AM1.5G. The sphere is far smaller than the wavelength, and a value for a range is a mean over photon energy.", "The lowest plasmon is taken as the first energy at which ε₁ rises through zero with an ε₂ under 2, or under 5 if that zero is sharp. The strongest peak of energy loss can lie far higher. Over 8 eV ε₁ often grazes zero, so the plasmon can be many eV wide, and another zero could have counted. Its energy hasn't been tested against measurement."], "structure": {"cell": {"a": 3.618}, "sites": [["Lu", "1a", 0, 0, 0], ["Hg", "1b", 0.5, 0.5, 0.5]], "relaxed_in": "r²SCAN", "starting_structure": "a measured one from the Crystallography Open Database"}, "values": {"unscreened_plasma_energy_of_free_electrons_eV": 5.53, "lowest_plasmon_eV": 12.85, "interband_onset_eV": null, "reflectance_percent": {"450 nm": 55, "550 nm": 51, "633 nm": 51, "650 nm": 51}, "permittivity_at_633_nm": {"ε1": 1.3, "ε2": 18}, "interband_ε2": {"0.5 eV": 19, "0.75 eV": 13, "1 eV": 11, "1.25 eV": 13, "1.5 eV": 14, "2 eV": 18, "3 eV": 13, "5 eV": 3.9}, "colour_CIELAB": {"L*": 77, "a*": 1, "b*": -3, "C*": 3}, "sunlight_absorbed_by_an_opaque_piece_percent": 43, "daylight_through_a_10_nm_film_percent": 25, "absorption_of_a_small_sphere_in_water_um2_per_um3": {"400 to 700 nm": 16, "700 to 1350 nm": 8.1}, "mean_interband_ε2_from_800_to_2500_nm": 13}, "ground_state": {"method": "r²SCAN", "program": "dft", "energy_above_hull_meV_per_atom": 0, "magnetic_order": "none"}, "notes_on_the_results": {"notes": ["The mean ε₁ first rises through zero at 1.44 eV, but with an ε₂ of 15 that is too damped to count as a plasmon. The lowest zero that is sharp, or has little loss, is the plasmon at 12.85 eV.", "Up to 8 eV, the mean ε₂ of the transitions between bands has local peaks of 18 at 1.8 eV and 6.3 at 6.3 eV. It is already over 1 at 0.3 eV, the lowest energy that is looked at, so no onset is given. A clear window, in which it stays under 1 just above the plasmon, is looked for only where the plasmon lies under 5 eV.", "Between 0.5 and 5 eV, a small sphere of it in water absorbs with its most prominent peak at 4.84 eV, where its cross-section for each volume is 91 μm² per μm³ and ε is −1.0 + 4.2i. The sphere's plasmon needs ε₁ near −3.5 and a small ε₂."]}, "run_times": {"this_property": ["r²SCAN single point with independent-particle optics (2 atoms, 1,372 k-points, 20 empty bands): 64 s on 4 vCPUs (AMD EPYC)."]}}